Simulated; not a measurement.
{"formula": "La6Sb3P2Te", "space_group": "C2/m", "property": "electric field gradients and quadrupole couplings", "method": {"name": "r²SCAN+rVV10", "program": "dft", "known_error": "In our tests on 74 crystals, 83 quadrupole couplings of various elements lay typically 10% from the measured ones, and within 25% four times in five, though small ones can be far off."}, "notes": ["The gradients are for atoms at rest. Vzz is the tensor's principal value of largest size. A coupling is the size of eQVzz/h, for the isotope's tabulated quadrupole moment Q (Stone, IAEA, INDC(NDS)-0833, 2021). A site's number counts its element's sites in the structure's order.", "Spin–orbit coupling is left out, which can move the gradients at and beside Sb and Te. In our tests it moved some heavy elements' by next to nothing, and Bi's in Bi₂Se₃ by over half."], "caution": "Some of these results are doubtful; see the notes after them.", "values": {"sites": {"La1": {"Vzz_1e21_V_per_m2": 2.65, "asymmetry": 0.14, "isotope": "139La", "quadrupole_coupling_size_MHz": 13.2, "highest_NQR_line_MHz": 2.82}, "La2": {"Vzz_1e21_V_per_m2": 0.88, "asymmetry": 0.7, "isotope": "139La", "quadrupole_coupling_size_MHz": 4.37, "highest_NQR_line_MHz": 0.889}, "La3": {"Vzz_1e21_V_per_m2": -2.87, "asymmetry": 0.16, "isotope": "139La", "quadrupole_coupling_size_MHz": 14.3, "highest_NQR_line_MHz": 3.06}, "Sb1": {"Vzz_1e21_V_per_m2": 3.17, "asymmetry": 0.7, "Vzz_axis": "towards a neighbouring La", "isotope": "121Sb", "quadrupole_coupling_size_MHz": 41.6, "highest_NQR_line_MHz": 11.6}, "Sb2": {"Vzz_1e21_V_per_m2": -2.01, "asymmetry": 0.32, "Vzz_axis": "at 19° to its shortest bond (to La)", "isotope": "121Sb", "quadrupole_coupling_size_MHz": 26.3, "highest_NQR_line_MHz": 7.75}, "P": {"Vzz_1e21_V_per_m2": -0.45, "asymmetry": 0.41}, "Te": {"Vzz_1e21_V_per_m2": -2.45, "asymmetry": 0.49}}}, "structure": {"cell": {"a": 19.561, "b": 4.484, "c": 9.018, "beta": 103.14}, "sites": [["La", "4i", 0.1711, 0, 0.6013], ["La", "4i", 0.1718, 0, 0.073], ["La", "4i", 0.4919, 0, 0.2401], ["Sb", "2a", 0, 0, 0], ["Sb", "4i", 0.3376, 0, 0.6669], ["P", "4i", 0.3319, 0, 0.1652], ["Te", "2c", 0, 0, 0.5]], "relaxed_in": "r²SCAN+rVV10", "starting_structure": "a calculated one from the Alexandria database"}, "ground_state": {"method": "r²SCAN+rVV10", "program": "dft", "energy_above_hull_meV_per_atom": 34, "magnetic_order": "none"}, "notes_on_the_results": {"notes": ["At Sb2, a coarser mesh of k-points changes the gradient by 5%.", "By Löwdin's projections, Sb1's p orbital along the axis of Vzz holds 1.30 electrons, and the two across it 1.29 each on average; Sb2's p orbital along the axis of Vzz holds 1.30 electrons, and the two across it 1.30 each on average. These counts move charge from anions to cations, so they compare only between sites with like neighbours, and to about 0.03 electron. In our tests an imbalance of under 0.2 electron followed the gradient poorly.", "At La1, La2, La3, P and Te, a coarser mesh of k-points may change the gradient by up to a quarter, or by 0.04 × 10²¹ V/m² where it is small."]}, "run_times": {"this_property": ["r²SCAN+rVV10 single point with electric field gradients, 2 runs (12 atoms): 22 s (270 k-points) and 34 s (588 k-points) on 16 vCPUs (AMD EPYC).", "r²SCAN+rVV10 single point (12 atoms, 270 k-points): 30 s on 16 vCPUs (AMD EPYC).", "Together these used 23 vCPU-minutes."]}}